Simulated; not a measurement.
{"formula": "La2MgGa3", "space_group": "Fmmm", "property": "orbital make-up of the electronic states", "method": {"name": "r²SCAN, with Löwdin's projections of the states", "program": "our DFT code", "known_error": "In our tests on 61 crystals, our DFT code and VASP agreed within 0.05 eV on a centre and 1 point on a share nine times in ten, but another choice of orbitals often changes a share by 10 to 60% of itself, and typically moves a centre by 0.1 eV, or by 0.3 for an early metal's d and 0.7 for a metal's p."}, "notes": ["Our DFT code projects the states on free atoms' orbitals, made orthogonal by Löwdin's method, and our own script averages over energy, so counts and shares are approximate.", "A shell's centre is the mean energy of the middle 80% of its filled states, over all its element's atoms, and its marks are the means around their 10% and 90% points. Its count includes its share of the bonds, so a formally empty shell has one too.", "Energies are from the Fermi level, and states are counted down to −12 eV, or −17 for La 5d, Ga 4s and Ga 4p. A shell may have gaps between its marks, so its centre is a mean and needn't be a level. Weight in a distant band can pull a mark far out, and the centre too.", "Densities of states are of both spins, and are converged to about 5%, except beside narrow peaks and in dips. Those at the Fermi level are averaged over about 0.1 eV, so beside a steep edge they take in its tail.", "The rest of the states lies in shells that aren't named, such as most elements' outer s, or in no orbital, as between the atoms. Most metals' empty p shells aren't projected on, so their neighbours' counts and shares take in part of that weight.", "The d shell of La is wide enough to take in part of the neighbours' states, so its weight in the filled states and at the Fermi level can be too high.", "The f shell of La is empty in the free atom, so its count is mixed in from other states, and its weight in the filled states and at the Fermi level depends much on the projection."], "caution": "The crystal's structure or ground state is in some doubt; see the notes after the results.", "values": {"filled_shells": {"La 5d": {"electrons_per_atom": 2.2, "centre_eV": -1.6, "lower_mark_eV": -5.8, "upper_mark_eV": -0.2}, "La 4f": {"electrons_per_atom": 0.1, "centre_eV": -1.24, "lower_mark_eV": -4.1, "upper_mark_eV": -0.2}, "Ga 4s": {"electrons_per_atom": 1.1, "centre_eV": -6.29, "lower_mark_eV": -8.0, "upper_mark_eV": -3.3}, "Ga 4p": {"electrons_per_atom": 2.4, "centre_eV": -1.89, "lower_mark_eV": -5.6, "upper_mark_eV": -0.4}}, "states_at_the_fermi_level_per_eV_per_atom": 0.63, "mean_states_per_eV_per_atom_in_ranges_from_the_fermi_level": {"−1.5 to 0 eV": 0.74, "−0.3 to 0 eV": 0.65, "0 to 0.3 eV": 0.66, "0 to 1.5 eV": 0.5}, "shares_at_the_fermi_level_percent": {"La 5d": 59, "Ga 4p": 29, "La 4f": 4, "Ga 4s": 1, "the rest": 8}, "states_at_the_fermi_level_per_eV_per_atom_of_its_element": {"La 5d": 1.11, "La 4f": 0.073, "Ga 4s": 0.012, "Ga 4p": 0.36}}, "structure": {"cell": {"a": 8.428, "b": 9.07, "c": 15.65}, "sites": [["La", "8f", 0.25, 0.25, 0.25], ["La", "8g", 0.2476, 0, 0], ["Mg", "8i", 0, 0, 0.3329], ["Ga", "8i", 0, 0, 0.1621], ["Ga", "16m", 0, 0.2435, 0.0808]], "relaxed_in": "r²SCAN", "starting_structure": "a calculated one from the Alexandria database"}, "ground_state": {"method": "r²SCAN", "program": "our DFT code", "energy_above_hull_meV_per_atom": 90, "magnetic_order": "ferromagnetic", "kind_of_order_is_decided_in_this_method": false}, "notes_on_the_results": {"notes": ["Within 1.5 eV of the Fermi level the density of states, per eV and atom and averaged over about 0.1 eV, is highest (1.17) at −0.70 eV. It stays above half of that from −1.03 to +0.33 eV. Within 1.5 eV of the Fermi level it is lowest (0.26) at +1.05 eV.", "The remaining notes are on the crystal's structure and ground state.", "The magnetic order is undecided, since the lowest states are too close to rank with confidence. DFT often gives a metal weak moments that the real one lacks, so this one's may not be real."]}, "run_times": {"this_property": ["Our DFT code, r²SCAN single point with density of states, 4 runs (12 atoms, 12×12×12 k-mesh for the density of states, spin-polarised): from 1.7 min (6×6×6 k-mesh) to 5.5 min (10×10×10 k-mesh) on 16 vCPUs (AMD EPYC), summing to 13 min."]}}